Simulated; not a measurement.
{"formula": "La2Ag4Zn3Al", "space_group": "P-4m2", "property": "orbital make-up of the electronic states", "method": {"name": "r²SCAN, with Löwdin's projections of the states", "program": "our DFT code", "known_error": "In our tests on 61 crystals, our DFT code and VASP agreed within 0.05 eV on a centre and 1 point on a share nine times in ten, but another choice of orbitals often changes a share by 10 to 60% of itself, and typically moves a centre by 0.1 eV, or by 0.3 for an early metal's d and 0.7 for a metal's p."}, "notes": ["Our DFT code projects the states on free atoms' orbitals, made orthogonal by Löwdin's method, and our own script averages over energy, so counts and shares are approximate.", "A shell's centre is the mean energy of the middle 80% of its filled states, over all its element's atoms, and its marks are the means around their 10% and 90% points. Its count includes its share of the bonds, so a formally empty shell has one too.", "In our tests against measurement (in arXiv:1505.05245 and arXiv:2007.11150), r²SCAN put the d states of Zn and Cd 1.6 to 3.2 eV too high.", "Energies are from the Fermi level, and states are counted down to −12 eV, or −17 for La 5d, Zn 3d and Al 3p. A shell may have gaps between its marks, so its centre is a mean and needn't be a level. Weight in a distant band can pull a mark far out, and the centre too.", "Densities of states are of both spins, and are converged to about 5%, except beside narrow peaks and in dips. Those at the Fermi level are averaged over about 0.1 eV, so beside a steep edge they take in its tail.", "The rest of the states lies in shells that aren't named, such as most elements' outer s, or in no orbital, as between the atoms. Most metals' empty p shells aren't projected on, so their neighbours' counts and shares take in part of that weight.", "The d shell of La is wide enough to take in part of the neighbours' states, so its weight in the filled states and at the Fermi level can be too high.", "The f shell of La is empty in the free atom, so its count is mixed in from other states, and its weight in the filled states and at the Fermi level depends much on the projection."], "structure": {"cell": {"a": 4.407, "c": 10.854}, "sites": [["La", "2g", 0, 0.5, 0.2547], ["Ag", "1a", 0, 0, 0], ["Ag", "1b", 0.5, 0.5, 0], ["Ag", "2g", 0, 0.5, 0.6302], ["Zn", "1c", 0.5, 0.5, 0.5], ["Zn", "2g", 0, 0.5, 0.8668], ["Al", "1d", 0, 0, 0.5]], "relaxed_in": "r²SCAN", "starting_structure": "a calculated one from the Alexandria database"}, "values": {"filled_shells": {"La 5d": {"electrons_per_atom": 2.4, "centre_eV": -1.97, "lower_mark_eV": -5.9, "upper_mark_eV": -0.2}, "La 4f": {"electrons_per_atom": 0.2, "centre_eV": -1.48, "lower_mark_eV": -5.5, "upper_mark_eV": -0.1}, "Ag 4d": {"electrons_per_atom": 9.8, "centre_eV": -5.23, "lower_mark_eV": -6.3, "upper_mark_eV": -4.3}, "Zn 3d": {"electrons_per_atom": 10.0, "centre_eV": -7.42, "lower_mark_eV": -7.5, "upper_mark_eV": -6.8}, "Al 3p": {"electrons_per_atom": 2.7, "centre_eV": -2.38, "lower_mark_eV": -6.1, "upper_mark_eV": -0.3}}, "states_at_the_fermi_level_per_eV_per_atom": 0.71, "mean_states_per_eV_per_atom_in_ranges_from_the_fermi_level": {"−1.5 to 0 eV": 0.48, "−0.3 to 0 eV": 0.66, "0 to 0.3 eV": 0.69, "0 to 1.5 eV": 0.54}, "shares_at_the_fermi_level_percent": {"La 5d": 43, "Al 3p": 12, "La 4f": 4, "Ag 4d": 3, "the rest": 38}, "states_at_the_fermi_level_per_eV_per_atom_of_its_element": {"La 5d": 1.55, "La 4f": 0.13, "Ag 4d": 0.054, "Zn 3d": 0.011, "Al 3p": 0.82}}, "ground_state": {"method": "r²SCAN", "program": "our DFT code", "energy_above_hull_meV_per_atom": 61, "magnetic_order": "none"}, "notes_on_the_results": {"notes": ["Within 1.5 eV of the Fermi level the density of states, per eV and atom and averaged over about 0.1 eV, is highest (0.76) at +0.35 eV. Within 1.5 eV of the Fermi level it is lowest (0.33) at −1.45 eV."]}, "run_times": {"this_property": ["Our DFT code, r²SCAN single point with density of states (10 atoms, 256 k-points, 1,350-point k-mesh for the density of states): 42 s on 16 vCPUs (Intel Xeon)."]}}